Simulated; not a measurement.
{"formula": "Lu2Ni2Al", "space_group": "Immm", "property": "optical response and colour of a metal", "method": {"name": "r²SCAN", "program": "dft", "known_error": "In our tests on 21 metals, its reflectance near 633 nm missed the measured one by 4 percentage points in the median, but by 19 to 28 in copper, TiN and AuAl₂, and in an earlier test by 38 in VN."}, "notes": ["The spectrum is that of independent particles, without local fields or spin–orbit coupling. The free electrons' damping isn't calculated, but taken as 0.1 eV. The transitions between bands are smeared by 0.1 eV, and their lifetimes, which would smooth peaks and dips, are left out.", "A reflectance is a flat surface's at normal incidence, and the colour is that of its mirror reflection in daylight. They and ε are means over polarisations. The film is free-standing and has that mean ε, and the sunlight is AM1.5G. The sphere is far smaller than the wavelength, and a value for a range is a mean over photon energy.", "The lowest plasmon is taken as the first energy at which ε₁ rises through zero with an ε₂ under 2, or under 5 if that zero is sharp. The strongest peak of energy loss can lie far higher. Over 8 eV ε₁ often grazes zero, so the plasmon can be many eV wide, and another zero could have counted. Its energy hasn't been tested against measurement."], "structure": {"cell": {"a": 4.108, "b": 5.274, "c": 8.068}, "sites": [["Lu", "4i", 0, 0, 0.2978], ["Ni", "4g", 0, 0.2673, 0], ["Al", "2b", 0, 0.5, 0.5]], "relaxed_in": "r²SCAN", "starting_structure": "a calculated one from the Materials Project"}, "values": {"unscreened_plasma_energy_of_free_electrons_eV": 4.35, "least_unscreened_plasma_energy_over_polarisations_eV": 2.84, "polarisation_of_plasmon_and_onset": "along a", "lowest_plasmon_eV": 15.01, "interband_onset_eV": null, "reflectance_percent": {"450 nm": 50, "550 nm": 53, "633 nm": 56, "650 nm": 57}, "permittivity_at_633_nm": {"ε1": -3.3, "ε2": 17}, "interband_ε2": {"0.5 eV": 75, "0.75 eV": 44, "1 eV": 29, "1.25 eV": 24, "1.5 eV": 21, "2 eV": 17, "3 eV": 12, "5 eV": 6.1}, "plasmonic_quality_−ε1/ε2_at_633_nm": 0.19, "colour_CIELAB": {"L*": 78, "a*": 1, "b*": 2, "C*": 3}, "sunlight_absorbed_by_an_opaque_piece_percent": 38, "daylight_through_a_10_nm_film_percent": 27, "width_of_hyperbolic_range_eV": 0.0, "absorption_of_a_small_sphere_in_water_um2_per_um3": {"400 to 700 nm": 19, "700 to 1350 nm": 5.5}, "mean_interband_ε2_from_800_to_2500_nm": 35}, "ground_state": {"method": "r²SCAN", "program": "dft", "energy_above_hull_meV_per_atom": 0, "magnetic_order": "none"}, "notes_on_the_results": {"notes": ["The free electrons' plasma energy is 4.35 eV (5.6 along a, 2.8 along b and 4.1 along c). The plasmon is given for light polarised along a, where the crystal conducts best. That polarisation's ε₁ first rises through zero at 3.41 eV, but with an ε₂ of 6.7 that is too damped to count as a plasmon. The lowest zero that is sharp, or has little loss, is the plasmon at 15.01 eV.", "For light polarised along a, the ε₂ of the transitions between bands is already over 1 at 0.3 eV, the lowest energy that is looked at, so no onset is given. A clear window, in which it stays under 1 just above the plasmon, is looked for only where the plasmon lies under 5 eV.", "At 633 nm, by axis, ε is −6.1 + 10i along a, −3.3 + 27i along b and −0.52 + 15i along c. Depending on the polarisation, it reflects 58% along a, 61% along b and 50% along c, a contrast of 11 points.", "The absorption of a small sphere of it in water has no strong, clear peak between 0.5 and 5 eV, but rises to 79 μm² per μm³ by 5 eV. The sphere's plasmon needs ε₁ near −3.5 and a small ε₂.", "From 1.01 eV to 1.81 eV, ε₁ is negative for one polarisation and positive for another, and that is the widest of several such stretches. But to count as hyperbolic it has to be larger in size than ε₂ in both, and no such range is 0.05 eV wide. Within that stretch it comes nearest at 1.32 eV, where ε is −21 + 18i along a, 5.3 + 32i along b and −12 + 22i along c."]}, "run_times": {"this_property": ["r²SCAN single point with independent-particle optics (5 atoms, 768 k-points, 47 empty bands): 7.8 min on 4 vCPUs (AMD EPYC)."]}}